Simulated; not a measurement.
{"formula": "CoFe5(PO4)6", "space_group": "R3", "property": "refractive index and optical absorption", "method": {"name": "r²SCAN+U by independent particles, moved to HSE06's gap, without excitons, local fields, phonons or spin–orbit coupling", "program": "dft", "known_error": "We have no test on magnets, and in our tests on 54 other crystals with direct gaps over 1.2 eV, it missed the refractive index measured below the gap by 3% on average."}, "notes": ["In a magnet one shift for all transitions is crude, and those within an ion's own shell, which colour many such crystals, are missing.", "The onsets share the error of HSE06's gap. In our tests on 44 magnetic insulators of 3d metals, HSE06 missed the measured gap, mostly an edge of absorption, by 0.7 eV on average, and was usually too wide.", "Coordinates of k are in the reciprocal axes of the conventional cell.", "The remaining notes are on the crystal's structure and ground state.", "In our tests on oxides, the gap in r²SCAN with a U missed measured ones by 0.5 eV on average, and was about as often too wide as too narrow.", "r²SCAN+U can choose the wrong magnetic order, or give one to a crystal that really has none."], "structure": {"cell": {"a": 8.568, "c": 20.079}, "sites": [["Co", "3a", 0, 0, 0.0007], ["Fe", "3a", 0, 0, 0.1462], ["Fe", "3a", 0, 0, 0.2937], ["Fe", "3a", 0, 0, 0.5011], ["Fe", "3a", 0, 0, 0.6481], ["Fe", "3a", 0, 0, 0.7946], ["P", "9b", 0, 0.2977, 0.8983], ["P", "9b", 0.0348, 0.6667, 0.064], ["O", "9b", 0.0101, 0.1774, 0.5764], ["O", "9b", 0.0097, 0.8329, 0.075], ["O", "9b", 0.0118, 0.2057, 0.9611], ["O", "9b", 0.0107, 0.8063, 0.4595], ["O", "9b", 0.1393, 0.6773, 0.0019], ["O", "9b", 0.1425, 0.4613, 0.5032], ["O", "9b", 0.1667, 0.4883, 0.886], ["O", "9b", 0.1664, 0.6765, 0.3864]], "relaxed_in": "r²SCAN+U (U = 2.3 eV on Co and 2.5 eV on Fe)", "starting_structure": "a calculated one from the Alexandria database"}, "values": {"refractive_index_at_long_wavelengths": 1.88, "electronic_permittivity": 3.52, "refractive_index_at_589_nm": 1.97, "refractive_index_at_589_nm_by_polarisation": {"across c": 1.97, "along c": 1.96}, "birefringence_at_long_wavelengths": 0.009, "birefringence_at_589_nm": 0.008, "abbe_number": 10, "onset_of_direct_absorption_at_1_per_μm_eV": 2.99, "onset_above_band_gap_eV": 0.05, "onset_of_direct_absorption_at_10_per_μm_eV": 3.11, "direct_absorption_at_589_nm_per_μm": 0, "efficiency_of_an_ideal_solar_cell_0.5_μm_thick_by_direct_absorption_percent": 4.6}, "ground_state": {"method": "r²SCAN+U", "program": "dft", "energy_above_hull_meV_per_atom": 48, "magnetic_order": "ferrimagnetic", "kind_of_order_is_decided_in_this_method": false}, "notes_on_the_results": {"notes": ["Every transition is moved up by 1.28 eV, which makes the least direct gap 2.99 eV, as in HSE06. The band gap in HSE06 is 2.94 eV, and without phonons nothing is absorbed between the two.", "The transition across r²SCAN+U's least direct gap, at a point near k = (0, 0, 0.8), is weak: its Kane energy 2|p|²/m is 0.19 eV, as a mean over polarisations (0.29 across c and 0.00 along c). That is summed over the 2 transitions within about 0.03 eV of the lowest. The first transition at that point whose mean Kane energy is 1 eV or more lies 2.77 eV higher.", "The polarisations' onsets lie close together: their spread, from where one reaches 1 per μm to where all do, is 0.05 eV.", "Up to 10 eV, the mean ε₂, smoothed by 0.1 eV, has peaks of 2.0 at 4.1 eV, 2.7 at 4.8 eV, 2.7 at 5.7 eV and 0.89 at 8.8 eV.", "Sunlight (AM1.5G) offers 2.2 mA/cm² above the band gap of 2.94 eV, of which a film 500 nm thick on a mirror, with no reflection at its front, absorbs 1.9. With only the radiative loss of a perfect absorber with that gap, a film's efficiency would be 4.6%."]}, "run_times": {"this_property": ["HSE06 single point with band energies (36 atoms, 16 k-points, bands at 4 k-points, spin-polarised): 2.3 min on 16 vCPUs (AMD EPYC).", "r²SCAN+U single point with independent-particle optics (36 atoms, 98 k-points, 263 bands, k·p interpolation between the k-points, spin-polarised): 2.2 min on 16 vCPUs (AMD EPYC).", "r²SCAN+U single point with independent-particle optics (36 atoms, 98 k-points, 1 k-point for the optics, 79 empty bands, spin-polarised): 2.0 min on 16 vCPUs (AMD EPYC).", "Together these used 1.7 vCPU-hours."]}}